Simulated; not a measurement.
{"formula": "TiV3N4", "space_group": "Pm-3m", "property": "dilute substitutional solute", "of": {"solute": "Ir"}, "method": {"name": "r²SCAN supercell, relaxed in a fixed cell and corrected for its strain", "program": "dft", "known_error": "In pure non-magnetic metals, plain r²SCAN missed 22 measured heats of solution by 0.13 eV on average and up to 0.5, 32 changes of volume by 0.6 Å³ and up to 3.8, with transition metals' the worst, and 18 bindings with a vacancy by 0.07 eV and up to 0.2, and all three heats at saturation were 0.3 to 0.7 eV too high; no compound was checked; no magnet was checked in this functional."}, "notes": ["One atom of Ir took the place of one of V or Ti or N in an antiferromagnetic supercell of 96 atoms that repeats every 10.2 Å, and the atoms were relaxed in the fixed cell. Each of four unlike sites was calculated.", "No site between the atoms was calculated. Each relaxation kept its starting symmetry, so a lower form with less would have been missed. Zero-point motion and the entropy of vibrations are left out.", "An element's sites are numbered in the order in which the structure lists them.", "The remaining notes are on the crystal's structure and ground state.", "r²SCAN can give a metal moments that are too large, or that the real one lacks, and can choose the wrong order."], "caution": "The crystal's structure or ground state is in some doubt; see the notes after the results.", "structure": {"cell": {"a": 4.18}, "sites": [["Ti", "1a", 0, 0, 0], ["V", "3c", 0, 0.5, 0.5], ["N", "1b", 0.5, 0.5, 0.5], ["N", "3d", 0.5, 0, 0]], "relaxed_in": "r²SCAN", "starting_structure": "an ordered model of a disordered alloy, made by putting other elements into a structure from the Materials Project or the Crystallography Open Database and relaxing it with the learned potential PET-OMat"}, "values": {"replaces": "V", "heat_of_solution_from_its_element_eV": 3.45, "chemical_potential_of_the_replaced_atom_for_that_heat_from_its_element_eV": -1.68, "heat_of_solution_at_saturation_eV": 3.62, "change_of_volume_Å3_per_solute_atom": 3.5}, "ground_state": {"method": "r²SCAN", "program": "dft", "energy_above_hull_meV_per_atom": 70, "magnetic_order": "antiferromagnetic"}, "notes_on_the_results": {"notes": ["Its heat of solution on V is 3.45 eV, counted from fcc Ir (space group Fm-3m). That is for the growth of the host that favours the solute most, with a chemical potential, counted from the element at 0 K, of −1.68 eV for V, in equilibrium with N₂ gas at 1000 K and 1 bar and solid TiN from the Materials Project. It would be 3.88 eV on Ti, 4.56 eV on N1 and 5.32 eV on N2, in the growth that favours each. So those differences aren't site preferences. In a growth in which the host is poorest in V, the Ir prefers the site of V to that of Ti by 0.43 eV. In a growth in which the host is poorest in Ti, the Ir prefers the site of V to that of Ti by 0.43 eV. In a growth in which the host is poorest in N, the Ir prefers the site of V to that of N1 by 0.01 eV. At saturation the heat on V is 3.62 eV, with chemical potentials, counted from the elements at 0 K, of −0.18 eV for Ir and −1.68 eV for V, in equilibrium with N₂ gas at 1000 K and 1 bar, solid TiN from the Materials Project and solid VIr₃ from the Materials Project. The higher that is, the less dissolves. The host lies 70 meV per atom above its competing phases, which set the chemical potentials. Its own atoms' are on average that much higher, and one element's may be several times that, which would shift the heats.", "Relaxing moves the nearest atoms: 6 N by 0.02 Å outwards on average. By the cell's stress and the host's bulk modulus, each atom of Ir would swell the crystal by 3.5 Å³, or 38% of a mean atom's volume. The Ir itself has next to no moment. The cell has a net moment of 2.40 μB.", "The remaining notes are on the crystal's structure and ground state.", "In its magnetic order, a distortion strains the crystal by up to 0.5%, which is averaged out in the structure that is given."]}, "run_times": {"this_property": ["Choice of a supercell: 2 s on 16 vCPUs (AMD EPYC).", "r²SCAN single point, 15 runs (spin-polarised): from 46 s (16 atoms, 1,080 k-points) to 14 min (96 atoms, 180 k-points) on 16 vCPUs (AMD EPYC), summing to 70 min.", "r²SCAN single point, 4 runs (96 atoms, 180 k-points, spin-polarised): 9.2 to 13 min each on 32 vCPUs (AMD EPYC), summing to 45 min.", "r²SCAN relaxation in a fixed cell, 8 runs (96 atoms, 3×3×3 k-mesh, spin-polarised): from 4.2 min (7 steps) to 17 min (16 steps) on 16 vCPUs (AMD EPYC), summing to 74 min.", "Together these used 62 vCPU-hours.", "Its runs, timed or not, include those on the perfect crystal, but not any shared ones behind its elements' energies and its competing phases."]}}